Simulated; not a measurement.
{"formula": "Sr2RhIr", "space_group": "Amm2", "property": "electric field gradients and quadrupole couplings", "method": {"name": "r²SCAN", "program": "dft", "known_error": "These runs use's own PAW data, which differ from the ground state's."}, "notes": ["The gradients are for atoms at rest. Vzz is the tensor's principal value of largest size. A coupling is the size of eQVzz/h, for the isotope's tabulated quadrupole moment Q (Stone, IAEA, INDC(NDS)-0833, 2021). A site's number counts its element's sites in the structure's order.", "Spin–orbit coupling is left out, which can move the gradients at and beside Ir. In our tests it moved some heavy elements' by next to nothing, and Bi's in Bi₂Se₃ by over half."], "caution": "Some of these results are doubtful; see the notes after them.", "structure": {"cell": {"a": 4.521, "b": 4.759, "c": 10.303}, "sites": [["Sr", "2a", 0, 0, 0], ["Sr", "2b", 0.5, 0, 0.2919], ["Rh", "2a", 0, 0, 0.6829], ["Ir", "2b", 0.5, 0, 0.6055]], "relaxed_in": "r²SCAN", "starting_structure": "a calculated one from the Alexandria database"}, "values": {"sites": {"Sr1": {"Vzz_1e21_V_per_m2": 3.34, "asymmetry": 0.41, "isotope": "87Sr", "quadrupole_coupling_size_MHz": 24.6, "highest_NQR_line_MHz": 4.04}, "Sr2": {"Vzz_1e21_V_per_m2": 3.28, "asymmetry": 0.03, "isotope": "87Sr", "quadrupole_coupling_size_MHz": 24.2, "highest_NQR_line_MHz": 4.04}, "Rh": {"Vzz_1e21_V_per_m2": 8.24, "asymmetry": 0.47}, "Ir": {"Vzz_1e21_V_per_m2": 4.95, "asymmetry": 0.87, "Vzz_axis": "along a", "isotope": "191Ir", "quadrupole_coupling_size_MHz": 97.7, "highest_NQR_line_MHz": 54.6}}}, "ground_state": {"method": "r²SCAN", "program": "dft", "energy_above_hull_meV_per_atom": 28, "magnetic_order": "none"}, "notes_on_the_results": {"notes": ["By Löwdin's projections in the DFT code, Ir's d orbitals hold 8.07 electrons, and dxy + dx²−y² − (dxz + dyz)/2 − dz² is +0.49, with z along the axis of Vzz. These counts move charge from anions to cations, so they compare only between sites with like neighbours, and to about 0.03 electron. A positive imbalance makes Vzz more positive, but uneven p orbitals, which aren't counted, often outweigh it.", "The gradient at Ir is less sure than the known error says.", "At Sr1, Sr2 and Rh, a coarser mesh of k-points may change the gradient by up to a quarter, or by 0.04 × 10²¹ V/m² where it is small.", "Where the asymmetry is near 1, Vzz's sign and axis say little."]}, "run_times": {"this_property": ["r²SCAN single point with electric field gradients (4 atoms, 9,216 k-points): 2.9 min on 4 vCPUs (Intel Xeon).", "r²SCAN single point with electric field gradients on a coarser k-mesh as a check (4 atoms, 3,456 k-points): 63 s on 4 vCPUs (Intel Xeon).", "r²SCAN single point (4 atoms, 2,000 k-points): 50 s on 4 vCPUs (AMD EPYC).", "Together these used 19 vCPU-minutes."]}}